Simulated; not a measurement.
{"formula": "Cr2FePd9", "space_group": "P4/mmm", "property": "magnetic ground state among collinear orders", "method": {"name": "r²SCAN", "program": "dft", "known_error": "On metals of V to Ni other than oxides and halides in our tests, it told rightly whether a magnet has a net moment or is an antiferromagnet in 82 of 96, made strong magnets' net moments 14% too large on average, and gave moments to 13 of 22 that have no magnetic order. Its competing phases and elements may have used any of our builds. Put on one zero, their energies agreed within 0.13 meV per atom in nine of ten, but about one magnetic run in fifty ended in another state."}, "notes": ["The moments are spins alone, and a site's is that within a sphere whose radius is about 0.4 of its atom's shortest bond.", "r²SCAN puts the magnetic metals Cr, Fe and Co too low in energy beside many of their compounds, so one that has been made can seem unstable, most of all where that element is among its competing phases.", "Plain r²SCAN's moments in the antiferromagnetic metals that we tested were about right where the measured ones are large, but 1 to 2 μB too high where those are about 2 μB or less. Plain r²SCAN also gives moments, small or large, to many metals that have no magnetic order."], "caution": "Some of these results are doubtful; see the notes after them.", "values": {"magnetic_order": "antiferromagnetic", "kind_of_order_is_decided_in_this_method": true, "net_moment_μB_per_formula_unit": 0.0, "site_moments_μB": {"Cr": [3.42, -3.42], "Fe": [3.61, -3.61]}, "list_of_orders": [{"order": "the ground state's order (spins opposed in all of the Cr–Cr pairs at 3.87 Å and none of the Cr–Fe pairs at 3.90 Å)", "energy_meV_per_magnetic_atom": -93}, {"order": "spins opposed in all of the Cr–Cr pairs at 3.87 Å and all of the Cr–Fe pairs at 3.90 Å", "energy_meV_per_magnetic_atom": -21}, {"order": "Cr opposed to Fe (spins opposed in none of the Cr–Cr pairs at 3.87 Å and all of the Cr–Fe pairs at 3.90 Å)", "energy_meV_per_magnetic_atom": -18.5}, {"order": "parallel spins", "energy_meV_per_magnetic_atom": 0}]}, "structure": {"cell": {"a": 3.892, "c": 11.599}, "sites": [["Cr", "2g", 0, 0, 0.3325], ["Fe", "1a", 0, 0, 0], ["Pd", "1c", 0.5, 0.5, 0], ["Pd", "2e", 0, 0.5, 0.5], ["Pd", "2h", 0.5, 0.5, 0.3315], ["Pd", "4i", 0, 0.5, 0.1632]], "relaxed_in": "r²SCAN", "starting_structure": "a calculated one from the Alexandria database"}, "ground_state": {"method": "r²SCAN", "program": "dft", "energy_above_hull_meV_per_atom": 6}, "notes_on_the_results": {"notes": ["By their coarse meshes of k-points, the list's energies can be several meV off.", "Spins are parallel out to 3.86 Å, and opposed in all of the Cr–Cr pairs at 3.89 Å and in all of the Fe–Fe pairs at 3.89 Å.", "This is the lowest state found from 13 collinear starts. The list's distances and energies, per Cr or Fe atom, are from rougher runs with fewer k-points, on the structure relaxed from parallel spins. With the two compared states relaxed and with the full k-points, this state lies 91 meV per Cr or Fe atom below parallel spins. The list leaves out further states, from −16.2 up."]}}